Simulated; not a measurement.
{"formula": "P2TeS6", "space_group": "R3", "property": "point defect", "of": {"defect": "N on S's site", "site": ["S", "9b", -0.0084, 0.3126, 0.9712]}, "method": {"name": "HSE06 supercell at one k-point, with the atoms held where r²SCAN+rVV10 left them after a search in PBEsol, and corrected for its size", "program": "VASP 6.6.1, with our DFT code for the band gap and the permittivities, and pydefect 0.10.1 for the correction"}, "notes": ["Charges from +3 to −3 were calculated, in a supercell of 54 atoms whose images lie 11.4 Å apart. There, at one mean-value k-point, away from Γ, VASP relaxed 24 defect structures with PBEsol, and then, with r²SCAN+rVV10, the best at each charge that the defect held. A relaxation stops, often at its first step in the second functional, once it is predicted to gain under 4 meV more in the first or 8 meV in the second, and that gain is counted. One that runs out of steps may have up to 50 meV left. The size correction (after Kumagai and Oba) uses a static permittivity of 6 to 32 by axis. Of two sites it is on the one that is lowest at a charge of −1, by 0.01 eV in PBEsol. Its other charges were started only there, and on another site its levels may differ.", "Only the nearest neighbours are listed, so longer bonds may be left out.", "The remaining notes are on the crystal's structure and ground state.", "The gap in r²SCAN+rVV10 is typically 20 to 30% too narrow, by our tests.", "With spin–orbit coupling a gap in r²SCAN+rVV10 is usually too narrow, so it needn't be nearer the real one than the gap without."], "caution": "Some of these results are doubtful; see the notes after them.", "structure": {"cell": {"a": 6.141, "c": 19.541}, "sites": [["P", "3a", 0, 0, 0], ["P", "3a", 0, 0, 0.1136], ["Te", "3a", 0, 0, 0.3896], ["S", "9b", 0, 0.6828, 0.1427], ["S", "9b", -0.0084, 0.3126, 0.9712]], "relaxed_in": "r²SCAN+rVV10", "starting_structure": "a guess, made by putting other elements into another crystal's structure, and relaxing or resizing it with learned potentials"}, "values": {"host_band_gap_eV": 1.99, "stable_charges": null, "transition_levels": [{"charges": "+2/-1", "above_valence_band_eV": null, "below_conduction_band_eV": null}, {"charges": "-1/-3", "above_valence_band_eV": null, "below_conduction_band_eV": null}]}, "ground_state": {"method": "r²SCAN+rVV10", "program": "our DFT code", "energy_above_hull_meV_per_atom": 0, "magnetic_order": "none"}, "notes_on_the_results": {"notes": ["VASP then ran HSE06 on seven of the defect's structures and on the perfect cell, with the atoms held. Those are the states that were stable in r²SCAN or might become so, and the hybrid hasn't tested any other charge. The valence-band top is the perfect cell's highest level, moved by r²SCAN's step from its k-point to the true top, and the gap of 2.0 eV is HSE06's by our DFT code. These values leave out spin–orbit coupling, which narrows the ground state's gap by 0.17 eV.", "The study in r²SCAN has these doubts. At a charge of −3, but for the move of the conduction-band bottom to HSE06's, electrons are bound hardly more deeply than in the perfect crystal, if at all, and may lie on the host. So that charge isn't counted. Whether a charge more negative than −1 is stable isn't known, since that turns on an energy that this method can't give. The hybrid ran only on its structures, so a level beside a charge of −3 isn't settled here either.", "As the Fermi level rises through the gap, the defect's charge seems to go from +2 to −1, then −3. (+2/−1) isn't settled: at a charge of 0, its hole might trap itself in so polar a crystal, and no distortion that would trap it was calculated. Whatever that state's energy, the charges +1 and −1 cross 0.03 eV above the valence-band top and 1.96 eV below the conduction-band bottom, so the acceptor level is at least that deep. The charge of +2 may not be stable at all, since the state at a charge of 0 may lie lower. (−1/−3) isn't settled, and came out 1.51 eV above the valence-band top and 0.48 eV below the conduction-band bottom. It takes more than one electron at once (negative U), and there the charge −2 lies 0.15 eV higher.", "Counting from the valence-band top, the study from r²SCAN+rVV10's energies, in the same gap, has (0/−1) not settled; (−1/−3) at 1.47 eV. Not all of that study's levels are settled.", "At a charge of −1, it has 1 P at 1.60 Å, where S had 1 P at 2.03 Å, and lies 0.5 Å off the site. At a charge of −3, it has 1 P at 1.61 Å and 1 Te at 1.96 Å, where S had 1 P at 2.03 Å, and lies 0.6 Å off the site, and 2 S atoms have moved 0.7 to 0.8 Å off their sites. At a charge of +2, with one unpaired electron and 84% of the atoms' spin on one N and one S, it has 1 P at 1.69 Å and 1 S at 1.71 Å, where S had 1 P at 2.03 Å, and lies 1.1 Å off the site, and one S atom has moved 0.8 Å towards the defect's site.", "At a charge of +2, HSE06 leaves a force of 0.7 eV/Å, net of any in the perfect cell, on an atom, so that state might gain up to some tenths of an eV by relaxing.", "These further numbers aren't settled. By HSE06's own states, at +3, +2, +1, −1, −2 and −3, (+2/−1) lies 0.12 eV above the valence-band top."], "on_the_method": {"known_error": "Only two deep acceptors' levels were checked, which were 0.06 and 0.13 eV deeper than measured."}}, "run_times": {"this_property": ["Our DFT code, r²SCAN single point, 2 runs (9 atoms): 8 s (4×4×4 k-mesh) and 14 s (200 k-points) on 4 vCPUs (AMD EPYC).", "Our DFT code, r²SCAN single point with band energies, 3 runs (9 atoms, 4×4×4 k-mesh): from 30 s (bands at 30 k-points) to 37 s (bands at 49 k-points) on 4 vCPUs (Intel Xeon), summing to 1.7 min.", "Our DFT code, HSE06 single point with band energies (9 atoms, 4×4×4 k-mesh, bands at 3 k-points): 92 s on 16 vCPUs (AMD EPYC).", "Our DFT code, r²SCAN single point with band energies (9 atoms, 98 k-points, bands at 4 k-points): 6 s on 4 vCPUs (AMD EPYC).", "Our DFT code, r²SCAN DFPT Γ-point phonons, permittivity and Born charges with their ground state (9 atoms, 81 k-points, further k-points of its own for the field's response): 22 s on 16 vCPUs (AMD EPYC).", "pydefect, finite-size charge corrections, 61 runs: 2 to 4 s each on 4 vCPUs, summing to 2.7 min.", "Its runs, timed or not, include those on the perfect crystal, and the semilocal search for the defect's structures."]}}